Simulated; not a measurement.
{"step": "Rh(hfac)(CO)* → Rh(hfac)* + CO*", "abbreviations": {"hfac": "hexafluoroacetylacetonate, C5HO2F6"}, "face": "Rh(111)", "about": "Part of a network of reactions for the thermal atomic layer deposition of Rh on itself. The slab was cut from the crystal at rev-vdW-DF2's lattice (a = 3.811 Å), and is 6.6 Å thick, with its lowest 50% of atoms held. In rev-vdW-DF2's tests of this slab with Cl, CO and an adatom, a finer k-mesh than the energies' moved an energy of adsorption by up to 0.01 eV (0.6%), a wider cell (where the site was the same) by 0.04 eV (2.1%), and more held layers by 0.06 eV (3.0%), where the percentages are of those energies' mean size. The clean slab has no moment in rev-vdW-DF2, but r²SCAN+rVV10 has a magnetic state that is 3 meV an atom lower, which isn't used.", "method": "Plane-wave PAW DFT in our DFT code. rev-vdW-DF2 made the structures and vibrations, from starts that learned potentials proposed, and r²SCAN+rVV10, optB88-vdW and RPBE are single points on those structures. optB88-vdW is close kin to rev-vdW-DF2, so their agreement shows little, and RPBE has no dispersion, so it binds large fragments too weakly. A star marks what is adsorbed. Each fragment is alone in its cell on a clean face, where a film that grows is crowded and rough. Energies are electronic, with no zero-point energy unless they say so. The slab is Rh100, with its lowest 50 atoms held, in a cell of 1.57 nm² by 25 Å, with a dipole correction. Its k-mesh is 2×2 shifted for structures and 3×3 for energies, which are extrapolated from a Gaussian smearing of 0.2 eV. Each energy had a search for lower electronic states. rev-vdW-DF2's also tested for a magnet, and the other methods have spin only where it found one. Wavenumbers are with the slab held still, so by the reduced mass the stretch of a bond to one of its atoms is too low, by up to about half where that atom is much the lighter. Reactants and products are each at their lowest found, and apart, from runs that aren't among those timed here. Atoms count as bonded within 1.22 times the sum of their covalent radii plus 0.1 Å, and hollows of different stacking aren't told apart.", "search": "The learned potential PET-MAD began 18 scans and 40 guesses with the bonds half made, and refined the lowest, which it also tried at 24 other places. Another learned potential climbed from 32 copies of the lowest tops. DFT tried 4 of the lowest paths, and a lower one may exist. Moves between sites and conformers are taken to be faster than the step. One calculator jumped between all these structures, which is the likely cause of any warning on its trajectory's energy.", "known_errors": ["Against 15 barriers of small molecules on Ru, Rh, Ir and NiAl, derived from measurements (three are those of functionals that match molecular beams, one of them RPBE), the mean absolute error was 0.41 eV (46% of the mean size) in rev-vdW-DF2, 0.50 (55%) in r²SCAN+rVV10, 0.35 (39%) in optB88-vdW and 0.16 (18%) in RPBE. On average rev-vdW-DF2 put the 7 from the gas 0.56 eV (77%) too low, the 5 splittings on the surface 0.29 eV (31%) too low and the 3 recombinations 0.28 eV (22%) too high. In rev-vdW-DF2, 29 differences between them of over 0.2 eV (0.87 on average) were 58% off, and 86% had the right sign. So rev-vdW-DF2 missed our pass mark (0.2 eV and 25%, with differences under 50% off and 85% right in sign). RPBE met it. Trends between faces are barely tested. No measured case had a halogen, a precursor or a large ligand, or was on Mo or a silicide.", "In all 26 whole reactions that were checked against tabulated enthalpies (of metal halides, carbonyls and RuO₄), all four methods put the way from the gaseous precursor to the film too far uphill, by a mean 1.6 to 1.9 eV a molecule (47% to 57% of the mean size). Their spread doesn't show this error, and how it's shared among the steps is unknown.", "A random 162 steps were searched again on PET-MAD alone, about three times as hard and from another seed. In rev-vdW-DF2 its top was over 0.1 eV lower (about 14% of a typical barrier) in 24, and that much higher in 11. Only 10 of the lower ones were converged saddles that lead to the products, and those were at most 0.5 eV lower.", "As a test of the program alone, VASP made r²SCAN+rVV10 single points on the same structures for 1099 steps of smaller fragments without spin. Its barriers differed from our DFT code's by a mean 0.004 eV (0.6% of their mean size), and by at most 0.03."], "outcome": "The top is a saddle that was converged on DFT's forces, with a negative curvature along its mode. DFT relaxations from its two sides gave the structures before and after it. Those could stop at 0.05 eV/Å, so either may be a shelf and no true minimum.", "top_above_the_reactants_eV": {"rev-vdW-DF2": 0.46, "r²SCAN+rVV10": 0.48, "optB88-vdW": 0.51, "RPBE": 0.56, "range": "0.10 eV, 20% of their mean size (0.05 eV without RPBE)"}, "reaction_energy_eV": {"rev-vdW-DF2": 0.26, "r²SCAN+rVV10": 0.28, "optB88-vdW": 0.31, "RPBE": 0.29, "range": "0.05 eV, 18% of their mean size (0.05 eV without RPBE)", "signs": "agree"}, "rates": {"about": "By transition-state theory, at kT/h over the highest in free energy of the top and the two sides, with no tunnelling, diffusion or count of equivalent paths. Where two fragments meet, a constant is per site, and is to be multiplied by both coverages. The adsorbate's atoms vibrate harmonically on a rigid slab, with imaginary modes and those under 50 cm⁻¹ raised to that, which understates the entropy of what is loosely bound.", "°C": [200, 300, 400], "forward": {"rev-vdW-DF2_zero_point_change_to_the_top_eV": -0.04, "rev-vdW-DF2_prefactor_over_the_top_at_300_°C_per_s": "2.6e+12", "log10_rate_constant_per_s": {"rev-vdW-DF2": [7.9, 8.7, 9.3], "r²SCAN+rVV10": [7.7, 8.6, 9.2], "optB88-vdW": [7.4, 8.3, 8.9], "RPBE": [6.8, 7.8, 8.5], "range": [1.1, 0.9, 0.8], "range_without_RPBE": [0.5, 0.4, 0.4]}}, "backward": {"rev-vdW-DF2_zero_point_change_to_the_top_eV": 0.0, "rev-vdW-DF2_prefactor_over_the_top_at_300_°C_per_s": "1.5e+12", "log10_rate_constant_per_s": {"rev-vdW-DF2": [10.0, 10.3, 10.6], "r²SCAN+rVV10": [10.1, 10.5, 10.7], "optB88-vdW": [10.1, 10.5, 10.7], "RPBE": [9.3, 9.8, 10.2], "range": [0.8, 0.7, 0.5], "range_without_RPBE": [0.1, 0.2, 0.1]}}}, "in_rev-vdW-DF2": {"apart": {"Rh(hfac)(CO)*": "Rh to 3 Rh; C to 1 Rh (×3); O to 1 Rh", "Rh(hfac)*": "Rh to 3 Rh; O to 2 Rh; C to 1 Rh (×2)", "CO*": "C to 3 Rh"}, "along_the_path": {"before": {"eV_against_the_top_on_the_structures_mesh": -0.11, "parting_Rh1–O3_Å": 2.2, "bonded": "Rh to 3 Rh; C to 3 Rh; C to 1 Rh (×2); O to 1 Rh"}, "top": {"eV_against_the_top_on_the_structures_mesh": 0.0, "parting_Rh1–O3_Å": 2.78, "bonded": "Rh to 3 Rh; C to 3 Rh; C to 1 Rh (×2); O to 1 Rh"}, "after": {"eV_against_the_top_on_the_structures_mesh": -0.06, "parting_Rh1–O3_Å": 3.42, "bonded": "Rh to 3 Rh; C to 3 Rh; C to 1 Rh (×2); O to 1 Rh"}}, "at_the_top": {"bonds_to_the_slab_Å": {"Rh1–Rh(s)": [2.47, 2.59, 2.75], "C2–Rh(s)": [2.03, 2.07, 2.09], "C6–Rh(s)": [2.28], "C8–Rh(s)": [2.1], "O9–Rh(s)": [2.26]}, "own_bonds_Å": {"C2–O3": 1.21, "Rh1–O4": 2.06, "O4–C5": 1.26, "C5–C6": 1.44, "C6–C8": 1.5, "Rh1–O9": 2.05, "C8–O9": 1.41, "C8–C10": 1.54, "C10–F11": 1.35, "C10–F12": 1.36, "C10–F13": 1.36, "C5–C14": 1.55, "C14–F15": 1.35, "C14–F16": 1.35, "C14–F17": 1.35}, "bader_charge_e": -0.77, "bader_charges_e": {"Rh1": 0.59, "C2": 0.66, "O3": -1.06, "O4": -1.04, "C5": 0.82, "C6": -0.1, "C8": 0.44, "O9": -0.91, "C10": 1.74, "F11": -0.64, "F12": -0.61, "F13": -0.64, "C14": 1.77, "F15": -0.61, "F16": -0.63, "F17": -0.64}, "work_function_eV": {"clean": 5.42, "with_it": 5.72}, "d_band_centre_of_the_bonded_atoms_when_clean_eV": -1.77, "largest_move_of_a_slab_atom_Å": 0.21, "wavenumbers_cm-1": "80i 36 39 47 58 66 72 85 107 124 148 159 176 183 197 239 259 271 304 312 315 340 371 404 410 471 481 494 508 551 563 624 659 682 734 744 808 867 951 1015 1063 1085 1093 1108 1118 1158 1207 1367 1460 1602 3030", "structure_Å": "Rh1 0.00 0.00 2.03; C2 -1.52 -2.61 1.40; O3 -1.33 -2.38 2.57; O4 -1.36 1.14 3.09; C5 -1.42 2.39 2.89; C6 -0.46 3.23 2.21; H7 -0.56 4.28 2.50; C8 0.98 2.84 2.05; O9 1.40 1.50 2.08; C10 1.87 3.58 3.06; F11 3.19 3.35 2.86; F12 1.59 3.17 4.33; F13 1.69 4.93 3.03; C14 -2.62 3.05 3.59; F15 -2.48 2.93 4.92; F16 -3.78 2.45 3.24; F17 -2.74 4.37 3.31; Rh(s) -1.55 -1.11 0.04; Rh(s) 1.20 -1.17 0.06; Rh(s) -0.25 1.16 -0.14; Rh(s) -2.90 -3.48 0.13; Rh(s) -0.18 -3.51 0.07; Rh(s) -1.51 3.47 0.20; Rh(s) 1.16 3.52 0.07; Rh(s) 2.46 1.20 0.10"}}, "notes": ["Whatever has over nine atoms other than H is in a wider cell than the rest. Each energy is taken against its own cell's clean slab."], "run_times": ["a search for a fragment's poses with the learned potential PET-MAD (117 atoms): 1,202 s on 16 vCPUs (AMD EPYC).", "a search for a step's saddles with the learned potential PET-MAD (117 atoms): 3,628 s on 16 vCPUs (Intel Xeon).", "rev-vdW-DF2 search for a saddle and its ends in our DFT code, with the learned potential PET-MAD choosing the steps, 2 runs (117 atoms): 1,106 to 5,552 s each on 16 vCPUs (AMD EPYC, Intel Xeon).", "rev-vdW-DF2 relaxation of a slab in our DFT code (100 atoms): 59 s on 16 vCPUs (AMD EPYC).", "rev-vdW-DF2 single point on a slab in our DFT code, with a search for lower electronic states, 3 runs (100 to 117 atoms): 37 to 1,898 s each on 16 vCPUs (AMD EPYC, Intel Xeon).", "r²SCAN+rVV10 single point on a slab in our DFT code, with a search for lower electronic states, 2 runs (100 to 117 atoms): 352 to 1,497 s each on 16 vCPUs (AMD EPYC, Intel Xeon).", "optB88-vdW single point on a slab in our DFT code, with a search for lower electronic states, 2 runs (100 to 117 atoms): 75 to 164 s each on 16 vCPUs (AMD EPYC).", "RPBE single point on a slab in our DFT code, with a search for lower electronic states, 2 runs (100 to 117 atoms): 57 to 152 s each on 16 vCPUs (AMD EPYC, Intel Xeon).", "searches for saddles and their ends with a learned potential, and not DFT (117 atoms): 30 s on one shared H100.", "rev-vdW-DF2 force constants of an adsorbate by finite differences in our DFT code, 3 runs (117 atoms): 1,566 to 5,437 s each on 16 vCPUs (AMD EPYC, Intel Xeon)."]}